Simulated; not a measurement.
{"step": "Ir(CH2CHCH2)2* + H* → Ir(CH2CHCH2)* + CH3CHCH2*", "face": "IrSi(011)", "about": "Part of a network of reactions for the thermal atomic layer deposition of IrSi on itself. The slab was cut from the crystal at rev-vdW-DF2's lattice (a = 5.556, b = 3.295, c = 6.265 Å), and is 7.4 Å thick, with its lowest 50% of atoms held and Si outermost. In rev-vdW-DF2 it had the lowest surface energy, by only 1 to 3%, of 38 endings of 9 low-index faces that aren't polar, each in its smallest cell, at chemical potentials midway between those of the film's equilibria with its two neighbouring solids. In rev-vdW-DF2's tests of this slab with Cl, CO and an adatom, a finer k-mesh than the energies' moved an energy of adsorption by up to 0.03 eV (1.6%), and more held layers by 0.07 eV (4.1%), where the percentages are of those energies' mean size.", "method": "Plane-wave PAW DFT in our DFT code. rev-vdW-DF2 made the structures and vibrations, from starts that learned potentials proposed, and r²SCAN+rVV10, optB88-vdW and RPBE are single points on those structures. optB88-vdW is close kin to rev-vdW-DF2, so their agreement shows little, and RPBE has no dispersion, so it binds large fragments too weakly. A star marks what is adsorbed. Each fragment is alone in its cell on a clean face, where a film that grows is crowded and rough. Energies are electronic, with no zero-point energy unless they say so. The slab is Ir48Si48, with its lowest 48 atoms held, in a cell of 1.57 nm² by 25 Å, with a dipole correction. Its k-mesh is 2×2 shifted for structures and 2×2 shifted for energies, which are extrapolated from a Gaussian smearing of 0.2 eV. Each energy had a search for lower electronic states. rev-vdW-DF2's also tested for a magnet, and the other methods have spin only where it found one. Wavenumbers are with the slab held still, so by the reduced mass the stretch of a bond to one of its atoms is too low, by up to about half where that atom is much the lighter. Reactants and products are each at their lowest found, and apart, from runs that aren't among those timed here. Atoms count as bonded within 1.22 times the sum of their covalent radii plus 0.1 Å, and hollows of different stacking aren't told apart.", "search": "The learned potential PET-MAD began 32 scans, and refined the lowest, which it also tried at 24 other places. Another learned potential climbed from 32 copies of the lowest tops. DFT tried 3 of the lowest paths, and a lower one may exist. Moves between sites and conformers are taken to be faster than the step. One calculator jumped between all these structures, which is the likely cause of any warning on its trajectory's energy.", "known_errors": ["Against 15 barriers of small molecules on Ru, Rh, Ir and NiAl, derived from measurements (three are those of functionals that match molecular beams, one of them RPBE), the mean absolute error was 0.41 eV (46% of the mean size) in rev-vdW-DF2, 0.50 (55%) in r²SCAN+rVV10, 0.35 (39%) in optB88-vdW and 0.16 (18%) in RPBE. On average rev-vdW-DF2 put the 7 from the gas 0.56 eV (77%) too low, the 5 splittings on the surface 0.29 eV (31%) too low and the 3 recombinations 0.28 eV (22%) too high. In rev-vdW-DF2, 29 differences between them of over 0.2 eV (0.87 on average) were 58% off, and 86% had the right sign. So rev-vdW-DF2 missed our pass mark (0.2 eV and 25%, with differences under 50% off and 85% right in sign). RPBE met it. Trends between faces are barely tested. No measured case had a halogen, a precursor or a large ligand, or was on Mo or a silicide.", "In all 26 whole reactions that were checked against tabulated enthalpies (of metal halides, carbonyls and RuO₄), all four methods put the way from the gaseous precursor to the film too far uphill, by a mean 1.6 to 1.9 eV a molecule (47% to 57% of the mean size). Their spread doesn't show this error, and how it's shared among the steps is unknown.", "A random 162 steps were searched again on PET-MAD alone, about three times as hard and from another seed. In rev-vdW-DF2 its top was over 0.1 eV lower (about 14% of a typical barrier) in 24, and that much higher in 11. Only 10 of the lower ones were converged saddles that lead to the products, and those were at most 0.5 eV lower.", "As a test of the program alone, VASP made r²SCAN+rVV10 single points on the same structures for 1099 steps of smaller fragments without spin. Its barriers differed from our DFT code's by a mean 0.004 eV (0.6% of their mean size), and by at most 0.03."], "outcome": "The top is a saddle that was converged on DFT's forces, with a negative curvature along its mode. DFT relaxations from its two sides gave the structures before and after it. Those could stop at 0.05 eV/Å, so either may be a shelf and no true minimum. It's the highest point of a path of several stages, not all of which DFT followed.", "top_above_the_reactants_eV": {"rev-vdW-DF2": 1.19, "r²SCAN+rVV10": 1.41, "optB88-vdW": 1.06, "RPBE": 0.89, "range": "0.52 eV, 46% of their mean size (0.35 eV without RPBE)"}, "reaction_energy_eV": {"rev-vdW-DF2": -0.41, "r²SCAN+rVV10": -0.32, "optB88-vdW": -0.51, "RPBE": -0.69, "range": "0.37 eV, 77% of their mean size (0.19 eV without RPBE)", "signs": "agree"}, "rates": {"about": "By transition-state theory, at kT/h over the highest in free energy of the top and the two sides, with no tunnelling, diffusion or count of equivalent paths. Where two fragments meet, a constant is per site, and is to be multiplied by both coverages. The adsorbate's atoms vibrate harmonically on a rigid slab, with imaginary modes and those under 50 cm⁻¹ raised to that, which understates the entropy of what is loosely bound.", "°C": [200, 300, 400], "forward": {"rev-vdW-DF2_zero_point_change_to_the_top_eV": -0.09, "rev-vdW-DF2_prefactor_over_the_top_at_300_°C_per_s": "1.2e+14", "log10_rate_constant_per_s": {"rev-vdW-DF2": [2.2, 4.4, 5.9], "r²SCAN+rVV10": [-0.1, 2.5, 4.3], "optB88-vdW": [3.7, 5.6, 6.9], "RPBE": [5.5, 7.1, 8.2], "range": [5.6, 4.6, 3.9], "range_without_RPBE": [3.8, 3.1, 2.6]}}, "backward": {"rev-vdW-DF2_zero_point_change_to_the_top_eV": -0.16, "rev-vdW-DF2_prefactor_over_the_top_at_300_°C_per_s": "1.0e+13", "log10_rate_constant_per_s": {"rev-vdW-DF2": [-2.4, 0.3, 2.3], "r²SCAN+rVV10": [-3.8, -0.8, 1.3], "optB88-vdW": [-2.1, 0.6, 2.5], "RPBE": [-2.2, 0.5, 2.4], "range": [1.7, 1.4, 1.2], "range_without_RPBE": [1.7, 1.4, 1.2]}}}, "in_rev-vdW-DF2": {"apart": {"Ir(CH2CHCH2)2*": "Ir to 4 Ir and 2 Si; C to 1 Si; C to 1 Ir", "H*": "H to 1 Ir", "Ir(CH2CHCH2)*": "Ir to 4 Ir and 2 Si", "CH3CHCH2*": "C to 1 Si; C to 1 Ir"}, "along_the_path": {"before": {"eV_against_the_top_on_the_structures_mesh": -1.03, "parting_Ir1–C7_Å": 2.23, "forming_C2–H18_Å": 3.19, "bonded": "Ir to 2 Ir and 2 Si; H to 1 Ir"}, "top": {"eV_against_the_top_on_the_structures_mesh": 0.0, "parting_Ir1–C7_Å": 2.17, "forming_C2–H18_Å": 1.6, "bonded": "Ir to 2 Ir and 2 Si; H to 1 Ir"}, "after": {"eV_against_the_top_on_the_structures_mesh": -1.32, "parting_Ir1–C7_Å": 2.19, "forming_C2–H18_Å": 1.1, "bonded": "Ir to 2 Ir and 2 Si"}}, "at_the_top": {"bonds_to_the_slab_Å": {"Ir1–Si(s)": [2.35, 2.39], "Ir1–Ir(s)": [2.79, 2.87], "H18–Ir(s)": [1.76]}, "own_bonds_Å": {"C2–C5": 1.41, "Ir1–C7": 2.17, "C5–C7": 1.45, "Ir1–C10": 2.23, "Ir1–C13": 2.16, "C10–C13": 1.42, "Ir1–C15": 2.2, "C13–C15": 1.43}, "bader_charge_e": -0.39, "bader_charges_e": {"Ir1": -0.25, "C2": -0.08, "C5": -0.07, "C7": -0.1, "C10": -0.11, "C13": -0.07, "C15": -0.11}, "work_function_eV": {"clean": 4.95, "with_it": 4.3}, "d_band_centre_of_the_bonded_atoms_when_clean_eV": -2.1, "largest_move_of_a_slab_atom_Å": 0.2, "wavenumbers_cm-1": "843i 50 59 83 114 128 131 137 150 206 266 332 348 363 387 402 485 555 561 760 772 780 810 838 900 912 920 929 950 954 987 999 1016 1163 1170 1186 1201 1267 1364 1370 1429 1449 1459 1464 2996 3005 3019 3030 3036 3053 3087 3102 3111 3120", "structure_Å": "Ir1 0.00 0.00 1.62; C2 3.29 0.89 2.35; H3 3.75 1.74 2.86; H4 3.99 0.21 1.85; C5 2.12 0.34 2.91; H6 1.65 0.90 3.72; C7 1.63 -1.00 2.65; H8 1.22 -1.55 3.50; H9 2.25 -1.62 2.00; C10 -0.91 1.85 2.47; H11 -1.28 2.62 1.78; H12 -0.20 2.20 3.23; C13 -1.71 0.70 2.73; H14 -2.67 0.56 2.21; C15 -1.10 -0.34 3.49; H16 -1.62 -1.29 3.61; H17 -0.44 -0.07 4.32; H18 3.21 1.75 1.01; Ir(s) -0.90 0.82 -0.98; Ir(s) 1.11 -1.13 -0.68; Si(s) -1.18 -1.41 0.16; Si(s) 1.26 1.23 0.01; Ir(s) 3.27 2.35 -0.65"}}, "run_times": ["a search for a fragment's poses with the learned potential PET-MAD (113 atoms): 831 s on 16 vCPUs (AMD EPYC).", "a search for a step's saddles with the learned potential PET-MAD (114 atoms): 2,228 s on 16 vCPUs (AMD EPYC).", "rev-vdW-DF2 search for a saddle and its ends in our DFT code, with the learned potential PET-MAD choosing the steps, 2 runs (114 atoms): 659 to 3,510 s each on 16 vCPUs (AMD EPYC, Intel Xeon).", "rev-vdW-DF2 relaxation of a slab in our DFT code (96 atoms): 55 s on 16 vCPUs (AMD EPYC).", "rev-vdW-DF2 single point on a slab in our DFT code, with a search for lower electronic states, 3 runs (96 to 114 atoms): 29 to 285 s each on 16 vCPUs (AMD EPYC).", "r²SCAN+rVV10 single point on a slab in our DFT code, with a search for lower electronic states, 2 runs (96 to 114 atoms): 116 to 153 s each on 16 vCPUs (AMD EPYC).", "optB88-vdW single point on a slab in our DFT code, with a search for lower electronic states, 2 runs (96 to 114 atoms): 31 to 51 s each on 16 vCPUs (AMD EPYC).", "RPBE single point on a slab in our DFT code, with a search for lower electronic states, 2 runs (96 to 114 atoms): 21 to 56 s each on 16 vCPUs (AMD EPYC, Intel Xeon).", "searches for saddles and their ends with a learned potential, and not DFT (114 atoms): 23 s on one shared H100.", "rev-vdW-DF2 force constants of an adsorbate by finite differences in our DFT code, 3 runs (114 atoms): 755 to 913 s each on 16 vCPUs (AMD EPYC)."]}